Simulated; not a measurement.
{"formula": "Rb2LiPuF6", "space_group": "Fm-3m", "property": "orbital make-up of the electronic states", "method": {"name": "r²SCAN+U (U = 1 eV on Pu), with Löwdin's projections of the states", "program": "dft", "known_error": "We haven't tested it with a U on an f shell, and without a U another choice of orbitals often changes a share by 10 to 60% of itself, and typically moves a centre by 0.1 eV, or by 0.3 for an early metal's d and 0.7 for a metal's p."}, "notes": ["The DFT code projects the states on free atoms' orbitals, made orthogonal by Löwdin's method, and our own script averages over energy, so counts and shares are approximate.", "A shell's centre is the mean energy of the middle 80% of its filled states, over all its element's atoms, and its marks are the means around their 10% and 90% points. Its count includes its share of the bonds, so a formally empty shell has one too.", "What a shell has below the lowest energy that is counted, as in the 2s bands of N, O and F, is left out, so its count can be short.", "Energies are from the valence-band top, and states are counted down to −12 eV, or −17 for Rb 4p. A shell may have gaps between its marks, so its centre is a mean and needn't be a level. Weight in a distant band can pull a mark far out, and the centre too.", "The U lowers the filled states of the shell that it acts on and raises the empty ones, so these figures depend on its size.", "In reality the 5f states of Pu are much changed by spin–orbit coupling and by correlation, which are left out, so their figures are only a rough guide.", "The shares of the highest filled and the lowest empty state are means over any states that are degenerate with them. Those within 0.3 eV can differ, since a flatter band nearby can outweigh that state.", "The rest of the states lies in shells that aren't named, such as most elements' outer s, or in no orbital, as between the atoms. Most metals' empty p shells aren't projected on, so their neighbours' counts and shares take in part of that weight.", "The d shell of Pu is wide enough to take in part of the neighbours' states, so its weight in the filled states can be too high.", "These states are calculated without spin–orbit coupling, which would split Rb 4p.", "The remaining notes are on the crystal's structure and ground state.", "With spin–orbit coupling a gap in r²SCAN+U is usually too narrow, so it needn't be nearer the real one than the gap without.", "r²SCAN+U can choose the wrong magnetic order, or give one to a crystal that really has none."], "caution": "The crystal's structure or ground state is in some doubt; see the notes after the results.", "values": {"filled_shells": {"Rb 4p": {"electrons_per_atom": 5.9, "centre_eV": -11.25, "lower_mark_eV": -11.4, "upper_mark_eV": -11.2}, "Pu 6d": {"electrons_per_atom": 1.1, "centre_eV": -5.7, "lower_mark_eV": -9.3, "upper_mark_eV": -5.0}, "Pu 5f": {"electrons_per_atom": 5.2, "centre_eV": -0.37, "lower_mark_eV": -3.1, "upper_mark_eV": 0.0}, "F 2p": {"electrons_per_atom": 5.6, "centre_eV": -5.04, "lower_mark_eV": -6.0, "upper_mark_eV": -4.4}}, "shares_within_0.3_eV_of_the_valence_band_top_percent": {"Pu 5f": 95, "F 2p": 4, "the rest": 1}, "shares_within_0.3_eV_of_the_conduction_band_bottom_percent": {"Pu 5f": 93, "F 2p": 5, "the rest": 2}, "shares_of_the_highest_filled_state_percent": {"Pu 5f": 100}, "shares_of_the_lowest_empty_state_percent": {"Pu 5f": 93, "F 2p": 5, "the rest": 2}, "other_spins_edge_below_the_valence_band_top_eV": 4.24, "other_spins_edge_above_the_conduction_band_bottom_eV": 0.96, "top_and_bottom_have_opposite_spins": false}, "structure": {"cell": {"a": 8.7}, "sites": [["Rb", "8c", 0.25, 0.25, 0.25], ["Li", "4a", 0, 0, 0], ["Pu", "4b", 0.5, 0.5, 0.5], ["F", "24e", 0.2385, 0, 0]], "relaxed_in": "r²SCAN+U (U = 1 eV on Pu)", "starting_structure": "a calculated one from the Alexandria database"}, "ground_state": {"method": "r²SCAN+U", "program": "dft", "energy_above_hull_meV_per_atom": 68, "magnetic_order": "ferromagnetic", "kind_of_order_is_decided_in_this_method": false}, "notes_on_the_results": {"notes": ["The highest energy at which Rb 4p holds most of the states is −11.09 eV, and the next band begins 4.60 eV above that.", "The remaining notes are on the crystal's structure and ground state.", "The ground state's moments on plutonium are the spins alone, without the orbital moments that spin–orbit coupling brings. The real moments on plutonium, and their order, may be quite different, or they may vanish.", "The magnetic order is undecided, since the lowest states are too close to rank with confidence.", "An order of the f orbitals strains the crystal by up to 0.4% and shifts atoms by up to 0.02 Å, which is averaged out in the structure that is given.", "The electrons with a U may settle in several states, and this is the lowest that a search found in this cell."]}, "run_times": {"this_property": ["r²SCAN+U single point with density of states (10 atoms, 6×6×6 k-mesh, 13×13×13 k-mesh for the density of states, spin-polarised): 31 s on 16 vCPUs (Intel Xeon)."]}}